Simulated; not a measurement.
{"material": "amorphous SiTe", "nominal_atomic_percent": {"Si": 50.0, "Te": 50.0}, "how_its_cells_were_made": "A learned potential (a NEP) cooled 6 melts of about 100 atoms (starting temperature 1200 K) at 0.7 K/ps, under 0.3 GPa, and another, PET-MAD, annealed them. VASP, in r²SCAN+rVV10 without spin, then relaxed each glass's atoms and volume at 0 K. The melts were cooled under a load, which was chosen to bring six trial glasses near their measured densities. So fast a quench leaves more disorder than a real glass has, and the composition may really crystallise or unmix.", "cells": 6, "density": {"method": "The volume that VASP's r²SCAN+rVV10 gave after the learned potential's quench.", "known_error": "It was about 4% under the measured density in 32 chalcogenide glasses and films.", "g_per_cm3": 4.08}, "thermal_conductivity": {"method": "Calculated by the harmonic theory of Allen and Feldman, in r²SCAN+rVV10 without spin, by our plane-wave PAW DFT code. That relaxed each cell's atoms again at its volume, to 0.003 eV/Å, and found its force constants by perturbation theory, at 300 eV and Γ. They were interpolated to 4×4×4 wavevectors, with the long-ranged forces of the Born charges. A mode's diffusivity sums its couplings to the others by the heat flux, and we gave that sum's delta function a Gaussian's standard deviation of 0.48 to 0.49 meV, which is four spacings of the lower half of the modes. The modes have Bose–Einstein statistics, and the structure is frozen at every temperature. Anharmonicity, the long free paths of sound waves, any electrons' heat and a film's interfaces are left out.", "known_error": "It usually reads low, and it failed its check on changes. For about 35 chalcogenide glasses and films at room temperature, it gave a median of about 0.75 of the measured value, and 0.6 to 1.15 for eight in ten. Most bulk selenides read about 0.7, as did Ge₂Sb₂Te₅, the best-measured film, while one laboratory's films and two Te-rich glasses mostly read high. It followed the changes among bulk Ge–Ga–Se glasses, but among like tellurides it did worse than assuming none. Other temperatures are unchecked, and many such glasses soften or crystallise below 600 K.", "numerical_tests": "In tests on about ten chalcogenide cells, another k-point moved the value at 300 K by up to 4%, and the recommended 500 eV by about 1% at most. Leaving out the Born charges' forces lowered it by 2 to 6%. VASP's force constants, with our own sum, gave 7% more in one cell. Twice the atoms moved GeSe₂'s by −1 ± 3%.", "at_300_k_w_per_m_k": 0.145, "its_standard_error_over_the_cells": 0.004, "by_cell_at_300_k_w_per_m_k": {"1": 0.136, "2": 0.148, "3": 0.14, "4": 0.134, "5": 0.161, "6": 0.153}, "thermal_diffusivity_at_300_k_mm2_per_s": 0.124, "by_temperature_w_per_m_k": {"100 K": 0.123, "150 K": 0.134, "200 K": 0.14, "250 K": 0.143, "300 K": 0.145, "400 K": 0.147, "500 K": 0.149, "600 K": 0.149}}, "minimum_thermal_conductivity": {"method": "Cahill and Pohl's formula, for comparison, with the speeds of sound from Voigt's averages of VASP's r²SCAN+rVV10 elastic constants. For those a learned potential proposed how the ions follow a strain.", "known_error": "It reads high. For about 35 chalcogenides, the value at 300 K was a median 1.3 times the measured one, and 1.1 to 2.1 for eight in ten. Such cells' Young's moduli average about 14% under the measured ones, so the speeds are probably a little low.", "longitudinal_and_transverse_speeds_km_per_s": [2.94, 1.65], "at_300_k_w_per_m_k": 0.34, "at_high_temperature_w_per_m_k": 0.35}, "thermodynamics": {"method": "Our harmonic sums over the same r²SCAN+rVV10 modes of our DFT code, at constant volume.", "known_error": "They weren't checked against measurements. They leave out anharmonicity, expansion, the glass transition and the configurational entropy.", "heat_capacity_j_per_g_k": {"100 K": 0.184, "150 K": 0.228, "200 K": 0.257, "250 K": 0.275, "300 K": 0.287, "400 K": 0.3, "500 K": 0.307, "600 K": 0.311}, "vibrational_entropy_at_300_k_j_per_k_and_mole_of_atoms": 35.6, "zero_point_energy_mev_per_atom": 37.9}, "vibrations": {"method": "Our sums over the same harmonic r²SCAN+rVV10 modes and Allen–Feldman diffusivities of our DFT code, with the cells pooled. A participation ratio is 1 where all atoms share a mode's energy equally.", "known_error": "They weren't checked against measurements. In four cells of various glasses, VASP's wavenumbers agreed within about 5 cm⁻¹ (root mean square). So small a cell describes the lowest band poorly, and overstates a localised mode's participation ratio.", "columns": ["per cent of the modes", "their mean diffusivity in mm²/s", "per cent of the conductivity at 300 K", "their mean participation ratio at Γ", "per cent of the infrared intensity at Γ, by the Born charges of every cell"], "by_wavenumber_per_cm": {"0 to 50": [13.3, 0.313, 37.5, 0.24, 1.6], "50 to 100": [25.9, 0.171, 39.6, 0.31, 5.1], "100 to 150": [11.4, 0.073, 7.3, 0.23, 5.9], "150 to 200": [6.1, 0.061, 3.2, 0.2, 6.1], "200 to 250": [4.8, 0.047, 1.8, 0.2, 9.8], "250 to 300": [6.2, 0.047, 2.3, 0.15, 18.8], "300 to 350": [9.3, 0.058, 4.0, 0.13, 28.3], "350 to 400": [9.0, 0.043, 2.7, 0.12, 13.9], "400 to 450": [6.3, 0.024, 1.0, 0.11, 5.7], "450 to 500": [5.7, 0.021, 0.7, 0.1, 3.8], "500 to 550": [1.8, 0.005, 0.0, 0.04, 1.0], "550 to 600": [0.1, 0.0, 0.0, 0.04, 0.1]}}, "dielectric_response": {"method": "Perturbation theory in r²SCAN+rVV10 by our DFT code, on one shifted k-point, with the ions' part from the harmonic modes at Γ. One soft mode can dominate that part in a cell, so these are medians over every cell.", "known_error": "These weren't checked against measurements, and defect levels in a quenched cell's gap can inflate them. In 99 chalcogenide cells the electronic constant was a median 6% above that of a method in VASP, and the static one 9%. In cells 2, 4, 5 and 6, the program warned that the k-points may be too few for this response.", "electronic_dielectric_constant": 9.86, "static_dielectric_constant": 14.2, "mean_born_charges_e": {"Si": 1.02, "Te": -1.02}}, "run_times": ["melt and quench on a learned NEP in LAMMPS, and an anneal on PET-MAD-S 1.6, 6 runs (100 atoms): 1,052 to 1,127 s each on 4 vCPUs (AMD EPYC).", "r²SCAN+rVV10 relaxation, perturbation theory with a field and Allen–Feldman sums in our DFT code, 6 runs (100 atoms): 755 to 1,089 s each on 16 vCPUs (AMD EPYC)."]}